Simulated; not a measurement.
{"formula": "SnI2", "space_group": "C2/m", "property": "spin–orbit splittings at the band edges", "method": {"name": "r²SCAN with spin–orbit coupling", "program": "dft", "known_error": "In our tests on 11 semiconductors with no atom heavier than tellurium, r²SCAN's split-off energies were typically 5% under the measured ones (in Carrier and Wei, arXiv:cond-mat/0403409), while its gaps are usually too narrow, and its spin splittings have had only one test against measurement (Sakano et al., arXiv:1205.3005)."}, "notes": ["The bands, and so the gap, were made self-consistent with spin–orbit coupling, with no atom moved.", "The crystal has an inversion, which with time reversal keeps every level twofold, so no band's spins are split.", "Coordinates of k are in the reciprocal axes of the conventional cell.", "The remaining notes are on the crystal's structure and ground state.", "The gap of a halide in r²SCAN+rVV10 is typically 25 to 35% too narrow, by our tests.", "With spin–orbit coupling a gap in r²SCAN+rVV10 is usually too narrow, so it needn't be nearer the real one than the gap without."], "structure": {"cell": {"a": 14.224, "b": 4.447, "c": 10.924, "beta": 92.15}, "sites": [["Sn", "2a", 0, 0, 0], ["Sn", "4i", 0.267, 0, 0.308], ["I", "4i", 0.0787, 0, 0.7308], ["I", "4i", 0.3528, 0, 0.9224], ["I", "4i", 0.3604, 0, 0.5609]], "relaxed_in": "r²SCAN+rVV10", "starting_structure": "a calculated one from the Materials Project"}, "values": {"r²SCAN_gap_without_the_coupling_eV": 1.85, "r²SCAN_gap_with_the_coupling_eV": 1.7, "valence_top_at": "near k = (0.02, 0.22, −0.49)", "conduction_bottom_at": "zone-boundary point k = (1, 0, −0.5)", "valence_spin_splitting_meV": 0, "valence_spin_splitting_coefficient_α_eV_Å": 0, "conduction_spin_splitting_meV": 0, "conduction_spin_splitting_coefficient_α_eV_Å": 0}, "measured": ["Measured: band gap 2.4 eV.", "Measured: optical gap 2.57 eV (the direct exciton band, at 13 K, by polarised reflectivity, on a single crystal)."], "ground_state": {"method": "r²SCAN+rVV10", "program": "dft", "energy_above_hull_meV_per_atom": 0, "magnetic_order": "none"}, "notes_on_the_results": {"notes": ["Without the coupling, the conduction edge at the zone-boundary point k = (1, 0, −0.5) has three levels within 575 meV. With it, the second pair of levels there lies 511 meV higher than the first, and the third 724 meV higher. The closest fit to one threefold level has a split-off energy of 359 meV. That doesn't count as a value, since levels so far apart may be unrelated, and fit by chance.", "Without the coupling, the valence edge isn't a threefold level that lies clear of the other bands, so it gets no split-off energy."]}, "run_times": {"this_property": ["r²SCAN single point, 2 runs (9 atoms): 7 s (30 k-points) and 16 s (108 k-points) on 4 vCPUs (AMD EPYC).", "r²SCAN single point with band energies (9 atoms, 30 k-points, bands at 80 k-points): 6 s on 16 vCPUs (AMD EPYC).", "r²SCAN single point with band energies, 4 runs (9 atoms, 30 k-points): from 11 s (bands at 15 k-points) to 23 s (bands at 46 k-points) on 4 vCPUs (AMD EPYC), summing to 63 s.", "r²SCAN+SOC single point with band energies (9 atoms, 30 k-points, with a search for the band edges over many further k-points): 18 s on 16 vCPUs (AMD EPYC).", "Together these used 12 vCPU-minutes."]}}